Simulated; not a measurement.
{"formula": "CsMnInCl6", "space_group": "P312", "property": "relaxed structure and formation energy", "method": {"name": "r²SCAN+U+rVV10 (U = 1.7 eV on Mn)", "program": "dft", "known_error": "On oxides and halides with a U in our tests, it missed measured formation enthalpies by 0.03 eV per atom and volumes by 2% on average. Its competing phases and elements may have used any of our builds. Put on one zero, their energies agreed within 0.13 meV per atom in nine of ten, but about one magnetic run in fifty ended in another state."}, "notes": ["A learned potential took the relaxation's first steps, and DFT finished it. No distortion of lower symmetry was looked for, except any that an order of spins or orbitals brings, so the crystal may be unstable against one.", "The hull is built from a list of measured and predicted phases of these elements, in the same method. Most of those were relaxed by a learned potential and then loosely by DFT, which in a few left the potential's cell as it was.", "The energies of the metals with a U, and of O₂, F₂ and Cl₂, each have a shift that is fitted to measured formation enthalpies.", "The formation energy is relative to bcc Cs, Mn's fitted energy, fcc In and Cl₂'s fitted energy.", "Our list of phases has no other structure of this formula, so none was compared.", "In our tests on five chlorides and bromides, the gap in r²SCAN with a U was up to 1.5 eV too narrow.", "r²SCAN+U+rVV10 can choose the wrong magnetic order, or give one to a crystal that really has none."], "caution": "Some of these results are doubtful; see the notes after them.", "structure": {"cell": {"a": 6.547, "c": 7.763}, "sites": [["Cs", "1a", 0, 0, 0], ["Mn", "1d", "1/3", "2/3", 0.5], ["In", "1f", "2/3", "1/3", 0.5], ["Cl", "6l", -0.0014, 0.3679, 0.687]], "relaxed_in": "r²SCAN+U+rVV10 (U = 1.7 eV on Mn)", "before_relaxation": {"source": "a calculated one from the Alexandria database", "space_group": "P312", "cell": {"a": 6.683, "c": 7.832}, "sites": [["Cs", "1a", 0, 0, 0], ["Mn", "1d", "1/3", "2/3", 0.5], ["In", "1f", "2/3", "1/3", 0.5], ["Cl", "6l", 0.0011, 0.3774, 0.6866]]}}, "values": {"formation_energy_eV_per_atom": -1.691, "energy_above_hull_meV_per_atom": 28, "band_gap_eV": 3.39, "gap_is_direct": false, "least_direct_gap_eV": 3.53, "density_g_per_cm3": 2.97, "volume_Å3_per_atom": 32.02, "magnetic_order": "ferromagnetic", "kind_of_order_is_decided_in_this_method": false, "net_moment_μB_per_formula_unit": 5.0, "dimensions_of_bonding": 3, "is_polar": false, "nearest_neighbours_Å": {"In–Cl": 2.53, "Mn–Cl": 2.54, "Cs–Cl": 3.42}, "neighbours": {"Cs": "6 Cl at 3.42 Å [CsCl₆ octahedron, angles 75 to 105°]", "Mn": "6 Cl at 2.54 Å [MnCl₆ octahedron, angles 83 to 96°]", "In": "6 Cl at 2.53 Å [InCl₆ octahedron, angles 84 to 96°]", "Cl": "1 In at 2.53 Å, 1 Mn at 2.54 Å (In–Cl–Mn 96°) and 1 Cs at 3.42 Å"}, "shortest_distances_of_other_pairs_Å": {"Mn–In": 3.78}, "lowest_mixture_of_other_formulas": [{"formula": "Cs3In2Cl9", "space_group": "R-3c", "share_of_atoms": 0.518, "formation_energy_eV_per_atom": -1.87, "structure_is_from": "the Materials Project"}, {"formula": "MnCl2", "space_group": "R-3m", "share_of_atoms": 0.333, "formation_energy_eV_per_atom": -1.635, "structure_is_from": "the Materials Project"}, {"formula": "InCl3", "space_group": "C2/m", "share_of_atoms": 0.148, "formation_energy_eV_per_atom": -1.377, "structure_is_by_analogy": true}], "energy_above_that_mixture_meV_per_atom": 28}, "notes_on_the_results": {"notes": ["Another state ties with parallel spins, which are shown by convention.", "The lowest orders that were compared lie within 1 meV per magnetic atom of each other, so in this method the crystal would order only below about 10 K, if at all, unless other pairs of spins couple more strongly.", "Through its 6 Cl, Mn shares edges with 3 In. Through its 6 Cl, In shares edges with 3 Mn. That count leaves out Cs.", "The relaxed crystal is itself among the listed phases, one from Alexandria.", "The magnetic order is undecided, since the lowest states are too close to rank with confidence.", "The gap depends on the order: in r²SCAN+U+rVV10 and on the same k-points, another state, with opposed spins and no net moment, has a gap that is 0.10 eV wider.", "Occupations of the d shells' natural orbitals, out of 1 for each spin, with U = 1.7 eV on Mn: Mn, majority 1.00 × 5 and minority 0.09 × 2, 0.02 × 3.", "The band gap runs from the top of the valence bands at a point near k = (0.33, 0.33, 0.24) in the majority spin to the bottom of the conduction bands at Γ in the other. The least direct gap within one spin lies at Γ. Here k is in the reciprocal axes of the conventional cell."]}, "run_times": {"relaxation_and_ground_state": ["The learned potential PET-OMat, first guess at the structure, which DFT may not use (9 atoms): 8 s on 4 vCPUs (AMD EPYC).", "r²SCAN+U+rVV10 single point, 4 runs (9 atoms, spin-polarised): from 7 s (48 k-points, light settings) to 15 s (150 k-points) on 4 vCPUs (AMD EPYC), summing to 38 s.", "r²SCAN+U+rVV10 single point, 5 runs (spin-polarised): from 5 s (18 atoms, 24 k-points, light settings) to 43 s (18 atoms, 96 k-points) on 16 vCPUs, summing to 78 s.", "r²SCAN+U+rVV10 relaxation (9 atoms, 48 k-points, spin-polarised, 6 steps): 18 s on 16 vCPUs (Intel Xeon).", "r²SCAN+U+rVV10 single point with band energies, 3 runs (9 atoms, 192 k-points, spin-polarised): from 12 s (bands at 34 k-points) to 15 s (bands at 17 k-points) on 16 vCPUs, summing to 39 s.", "Together these used 39 vCPU-minutes."]}}